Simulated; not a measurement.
{"formula": "BaTmF5", "space_group": "C2/c", "property": "refractive index and optical absorption", "method": {"name": "r²SCAN by independent particles, moved to HSE06's gap, without excitons, local fields, phonons or spin–orbit coupling", "program": "our DFT code", "known_error": "We have no test with 4f electrons held in the core, and in our tests on 54 other crystals with direct gaps over 1.2 eV, it missed the refractive index measured below the gap by 3% on average."}, "notes": ["The 4f electrons of Tm are held in the core, so every transition from or to them is missing, and the real crystal can absorb light below these onsets.", "The onsets rest on HSE06's gap, which is too narrow in such halides, and leave out excitons, which lower a real edge and so take back part of that error. In our tests on five, that gap lay from 1.5 eV under the measured edge of absorption to 0.3 above it.", "The remaining notes are on the crystal's structure and ground state.", "Tm is calculated as trivalent, with its 4f electrons held in the core, so their moment and levels are left out. Its PAW file is pslibrary's, regenerated with an added f projector that was set by agreement with VASP.", "Tm's empty 4f level may really lie below the conduction band, and narrow the gap.", "The gap in r²SCAN is usually too narrow, unless a real 4f level lies inside it."], "structure": {"cell": {"a": 4.391, "b": 15.984, "c": 5.791, "beta": 92.58}, "sites": [["Ba", "4e", 0, 0.1713, 0.25], ["Tm", "4e", 0, 0.4269, 0.25], ["F", "4e", 0, 0.884, 0.25], ["F", "8f", 0.0117, 0.3182, 0.0139], ["F", "8f", 0.2255, 0.4671, 0.5907]], "relaxed_in": "r²SCAN", "starting_structure": "a calculated one from the Alexandria database"}, "values": {"refractive_index_at_long_wavelengths": 1.54, "electronic_permittivity": 2.38, "refractive_index_at_589_nm": 1.55, "refractive_index_at_589_nm_by_polarisation": {"at 37° from a": 1.54, "at 39° from c": 1.55, "along b": 1.56}, "birefringence_at_long_wavelengths": 0.016, "birefringence_at_589_nm": 0.016, "abbe_number": 100, "onset_of_direct_absorption_at_1_per_μm_eV": 9.78, "onset_above_band_gap_eV": 0.13, "onset_of_direct_absorption_at_10_per_μm_eV": 10.19, "direct_absorption_at_589_nm_per_μm": 0, "efficiency_of_an_ideal_solar_cell_0.5_μm_thick_by_direct_absorption_percent": 0.0}, "ground_state": {"method": "r²SCAN", "program": "our DFT code", "energy_above_hull_meV_per_atom": 5, "magnetic_order_without_4f_moments": "none"}, "notes_on_the_results": {"notes": ["Every transition is moved up by 1.37 eV, which makes the least direct gap 9.66 eV, as in HSE06. That is also its band gap.", "The transition across r²SCAN's least direct gap, at Γ, is allowed: its Kane energy 2|p|²/m is 1.45 eV, as a mean over polarisations.", "Some polarisation reaches 1 per μm at 9.67 eV, and at 9.90 eV all of them do, a spread of 0.23 eV. The first polarisation lies at 14° from a and the last at 26° from c, 76° apart.", "Up to 17 eV, the mean ε₂, smoothed by 0.1 eV, has a peak of 4.2 at 12.7 eV."]}, "run_times": {"this_property": ["Our DFT code, HSE06 single point with band energies (14 atoms, 36 k-points, bands at 6 k-points): 2.8 min on 16 vCPUs (Intel Xeon).", "Our DFT code, r²SCAN single point with independent-particle optics (14 atoms, 80 k-points, 40-point k-mesh for the optics, 129 bands, k·p interpolation between the k-points): 99 s on 4 vCPUs (Intel Xeon).", "Our DFT code, r²SCAN single point with independent-particle optics (14 atoms, 80 k-points, 1 k-point for the optics, 55 empty bands): 40 s on 4 vCPUs (Intel Xeon).", "Together these used 54 vCPU-minutes."]}}